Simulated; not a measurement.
{"formula": "Sm2MgGe2", "space_group": "P4/mbm", "property": "plasma frequency and Fermi velocity", "method": {"name": "r²SCAN", "program": "Our DFT code and BoltzTraP2 26.3.1", "known_error": "In our tests on 28 metals, its plasma frequencies missed the measured ones by 13% in the median and were mostly too high, most of all in the magnets Fe and FeSn, at 1.7 and 2.6 times the measured."}, "notes": ["BoltzTraP2 interpolated the bands from 237 irreducible k-points. The sums over the Fermi surface are at 300 K, without spin–orbit coupling. The plasma frequency is Drude's, unscreened. All electrons are taken to have one mean free path λ, which isn't calculated. Correlations that make electrons heavier are left out.", "The remaining notes are on the crystal's structure and ground state.", "Sm is calculated as trivalent, with its 4f electrons held in the core, so their moment and levels are left out. Its PAW file is pslibrary's, regenerated with an added f projector that was set by agreement with VASP."], "structure": {"cell": {"a": 7.378, "c": 4.324}, "sites": [["Sm", "4g", 0.1785, 0.6785, 0], ["Mg", "2b", 0, 0, 0.5], ["Ge", "4h", 0.3791, 0.8791, 0.5]], "relaxed_in": "r²SCAN", "starting_structure": "a calculated one from the Materials Project"}, "values": {"plasma_frequency_eV": 2.48, "rms_fermi_velocity_1e5_m_per_s": 4.38, "resistivity_times_mean_free_path_1e-16_ohm_m2": 36.8, "lowest_plasma_frequency_eV": 2.17, "highest_plasma_frequency_eV": 2.99, "resistivity_times_mean_free_path_along_best_axis_1e-16_ohm_m2": 25.1, "resistivity_times_mean_free_path_along_worst_axis_1e-16_ohm_m2": 48.1}, "ground_state": {"method": "r²SCAN", "program": "our DFT code", "energy_above_hull_meV_per_atom": 0, "magnetic_order_without_4f_moments": "none"}, "notes_on_the_results": {"notes": ["The plasma frequency is 2.17 eV in the ab plane and 2.99 along c, with a root mean square of 2.48. On their own k-mesh, these sums have 0.29 states per eV and atom at the Fermi level.", "The resistivity times λ is 48.1 × 10⁻¹⁶ Ω m² in the ab plane and 25.1 along c, with a harmonic mean of 36.8."]}, "run_times": {"this_property": ["Our DFT code, r²SCAN single point with band energies (10 atoms, 180 k-points, bands at 42 k-points): 14 s on 4 vCPUs (AMD EPYC).", "Our DFT code, r²SCAN single point with band energies, 4 runs (10 atoms, 180 k-points): from 10 s (bands at 100 k-points) to 15 s (bands at 320 k-points) on 16 vCPUs (AMD EPYC), summing to 52 s.", "BoltzTraP2, band interpolation and Boltzmann transport, 3 runs (10 atoms): from 3 s (4 bands, 42 irreducible k-points) to 4 s (5 bands, 100 irreducible k-points) on 4 vCPUs (AMD EPYC), summing to 10 s.", "Together these used 15 vCPU-minutes."]}}